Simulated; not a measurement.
{"formula": "La3Cu4Ga4", "space_group": "Immm", "property": "relaxed structure and formation energy", "method": {"name": "r²SCAN", "program": "dft", "known_error": "On alloys and other crystals with few anions or none in our tests, it missed measured formation enthalpies by 0.05 eV per atom and volumes by 1.5% on average. Its competing phases and elements may have used any of our builds. Put on one zero, their energies agreed within 0.13 meV per atom in nine of ten, but about one magnetic run in fifty ended in another state."}, "notes": ["A learned potential took the relaxation's first steps, and DFT finished it. No distortion of lower symmetry was looked for, except any that an order of spins or orbitals brings, so the crystal may be unstable against one.", "The hull is built from a list of measured and predicted phases of these elements, in the same method. Most of those were relaxed by a learned potential and then loosely by DFT, which in a few left the potential's cell as it was.", "In our tests the cohesive energies of 22 transition metals missed by 0.4 eV per atom on average, and a compound carries its elements' errors in proportion.", "The states at the Fermi level are averaged over about 0.1 eV.", "A label such as La1 counts that element's sites, in the structure's order.", "The formation energy is relative to double hcp La, fcc Cu and α-Ga.", "Our list of phases has no other structure of this formula, so none was compared."], "structure": {"cell": {"a": 4.236, "b": 4.335, "c": 24.829}, "sites": [["La", "2a", 0, 0, 0], ["La", "4j", 0.5, 0, 0.3473], ["Cu", "4i", 0, 0, 0.2498], ["Cu", "4j", 0.5, 0, 0.0997], ["Ga", "4i", 0, 0, 0.4484], ["Ga", "4j", 0.5, 0, 0.1999]], "relaxed_in": "r²SCAN", "before_relaxation": {"source": "a calculated one from the Alexandria database", "space_group": "Immm", "cell": {"a": 4.217, "b": 4.357, "c": 25.177}, "sites": [["La", "2a", 0, 0, 0], ["La", "4j", 0.5, 0, 0.3477], ["Cu", "4i", 0, 0, 0.2504], ["Cu", "4j", 0.5, 0, 0.0995], ["Ga", "4i", 0, 0, 0.4484], ["Ga", "4j", 0.5, 0, 0.199]]}}, "values": {"formation_energy_eV_per_atom": -0.48, "energy_above_hull_meV_per_atom": 35, "cohesive_energy_eV_per_atom": 4.0, "band_gap_eV": 0.0, "states_at_fermi_level_per_eV_per_atom": 0.8, "unenhanced_sommerfeld_coefficient_mJ_per_K2_per_mol_of_atoms": 1.87, "density_g_per_cm3": 6.92, "volume_Å3_per_atom": 20.72, "magnetic_order": "none", "dimensions_of_bonding": 3, "is_polar": false, "nearest_neighbours_Å": {"Cu–Ga": 2.45, "La–Cu": 3.22}, "neighbours": {"La1": "4 Cu at 3.26 Å and 8 Ga at 3.29 Å", "La2": "8 Cu (2 at 3.22, 2 at 3.24 and 4 at 3.30 Å) and 6 Ga (4 at 3.25 and 2 at 3.28 Å)", "Cu1": "4 Ga (2 at 2.45 and 2 at 2.50 Å), 4 Cu at 3.03 Å and 4 La (2 at 3.22 and 2 at 3.24 Å) [distorted cuboctahedron]", "Cu2": "3 Ga (2 at 2.47 and 1 at 2.49 Å) and 6 La (2 at 3.26 and 4 at 3.30 Å)", "Ga1": "2 Cu at 2.47 Å, 1 Ga at 2.56 Å and 6 La (2 at 3.28 and 4 at 3.29 Å)", "Ga2": "5 Cu (2 at 2.45, 1 at 2.49 and 2 at 2.50 Å) and 4 La at 3.25 Å"}, "lowest_mixture_of_other_formulas": [{"formula": "LaGa2", "space_group": "P6/mmm", "share_of_atoms": 0.545, "formation_energy_eV_per_atom": -0.819, "structure_is_from": "the Materials Project"}, {"formula": "LaCu5", "space_group": "P6/mmm", "share_of_atoms": 0.364, "formation_energy_eV_per_atom": -0.137, "structure_is_from": "the Materials Project"}, {"formula": "LaCu2", "space_group": "P6/mmm", "share_of_atoms": 0.091, "formation_energy_eV_per_atom": -0.195, "structure_is_from": "the Materials Project"}], "energy_above_that_mixture_meV_per_atom": 35}, "notes_on_the_results": {"notes": ["The relaxed crystal is itself among the listed phases, one from Alexandria.", "No lower state came from starting with parallel or opposed spins."]}, "run_times": {"relaxation_and_ground_state": ["The learned potential PET-MAD, first guess at the structure, which DFT may not use (11 atoms): 13 s on 4 vCPUs (AMD EPYC).", "r²SCAN single point, 8 runs (11 atoms): from 15 s (144 k-points, light settings) to 33 s (400 k-points) on 4 vCPUs (AMD EPYC), summing to 3.1 min.", "r²SCAN single point, 4 runs (22 atoms, spin-polarised, light settings): from 22 s (72 k-points) to 32 s (100 k-points) on 16 vCPUs (AMD EPYC), summing to 1.8 min.", "r²SCAN relaxation, 2 runs (11 atoms, 4 steps): 12 s (200 k-points) and 18 s (400 k-points) on 16 vCPUs (AMD EPYC).", "r²SCAN single point with band energies (11 atoms, 200 k-points, bands at 174 k-points): 14 s on 16 vCPUs (AMD EPYC).", "Together these used 54 vCPU-minutes."]}}